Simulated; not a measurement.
{"material": "amorphous SiO₂/largely crystalline HfO₂ with an oxide layer of 75% Bi and 25% La", "family": "dipole layers between amorphous silica and largely crystalline hafnia", "design": {"dopant": "La", "codopant": "Bi", "share": 75}, "added_cations_1e14_per_cm2": {"Bi": 5.44, "La": 1.81}, "method": "Learned potentials made this structure. NEP89 quenched the two films, and PET-MAD relaxed them, and then, with every mass set to 25 u, melted the middle of the stack at 5000 K, held it at 3200 K for 4.5 ps, cooled it to 1400 K in 9 ps and then to 100 K, and relaxed it. r²SCAN at 500 eV (PAW, Γ point, dipole correction) then relaxed it for up to 12 steps, towards 0.12 eV/Å. Atoms tagged 0 stayed where the potentials put them, and those tagged 2 moved as one body. The undoped stacks' and crystalline oxides' values were calculated beforehand in the DFT code, with the same PAW files. A threshold shift is the vacuum step of a blank, which is the same stack with a layer of HfO₂, less this stack's.", "check_against_measurements": "This method missed its check: for six elements, differences between mean shifts were 0.32 V off, where 0.25 was allowed and predicting no change gives 0.44. That supports a large change's direction, and not its size. The other quantities are unchecked. No measured shift was compared for Bi.", "limits": "There is no silicon channel, gate metal or fixed charge, and the layer was put at the interface by hand. The potentials have no explicit long-range electrostatics. PET-MAD's energies favour large dipoles more than r²SCAN's do, so it probably exaggerates differences between layers. The slab's free faces can set its gap. The melt's height is fixed by an assumed volume for each oxide, which the added thickness mostly repeats.", "note": "This is one small glass. Its step scatters from glass to glass by 0.6 to 1.2 V, depending on the layer, so only the mean of many is a prediction. A state's shares are as the DFT code divides it among the atoms, and another division would give other shares.", "zero_of_the_shifts": "The blank only adds HfO₂ to HfO₂, which should shift nothing, yet its vacuum step lies 0.26 ± 0.05 V from that of the stack with no layer, for an unknown cause. So the zero of these shifts is unsure by about that much, and those from the blank were mostly more negative than the measured ones.", "threshold_shift_of_all_cells_V": {"mean": -0.705, "standard_error": 0.06, "cells": 126, "mean_from_the_stack_with_no_layer": -0.448}, "r2SCAN": {"vacuum_step_hafnia_less_silica_eV": 0.241, "slab_gap_eV": 3.366, "highest_filled_state_shares": {"O": 0.95, "Si": 0.0, "Hf": 0.05, "Bi": 0.0, "La": 0.0}, "lowest_empty_state_shares": {"O": 0.45, "Si": 0.02, "Hf": 0.04, "Bi": 0.47, "La": 0.01}, "threshold_shift_V": -1.296, "largest_force_left_eV_per_angstrom": 0.1, "dopants": {"Bi": {"effective_coordination_number": 3.43, "oxygen_bond_angstrom": 2.16, "share_of_its_oxygens_on_Si": 0.12, "share_of_its_oxygens_on_Hf": 0.75}, "La": {"effective_coordination_number": 4.86, "oxygen_bond_angstrom": 2.406, "share_of_its_oxygens_on_Si": 0.18, "share_of_its_oxygens_on_Hf": 0.73}}, "Si_O_Si_bridges": 46, "oxygens_on_one_Si": 4, "O_O_bonds": 0}, "structure_from_the_learned_potentials": {"cell_angstrom": [10.5, 10.5, 30.0], "elements": "O Si O O O Si Si Si Si O O Si O O Si O O Si O O O Si O O O O O Si Si Si O O O O O Si O Si O Si O O O Si Si O O O Si Si O O Si O Si O O O O O O Si O O Si O O O O O O Si Hf O O Hf O Hf O Hf O O Hf O Hf O O O O O Hf Hf Hf O O Hf O O O Hf O Hf O Hf O O O O Hf Hf Hf Hf O Hf O O O Hf O O O O O Hf O Hf O O O O Hf O O O O Hf O O O O O Hf O O Bi O O O Bi O O Bi O O O La Bi O O O Bi La O Bi", "tags": "00010110100001111010110111100011010001011100000110011110100001100101011122221121112222111111222122112222111122111222211221212211111221112122221111111111111111111111", "positions_angstrom": [[9.705, 2.914, 5.548], [5.353, 4.503, 6.959], [2.316, 9.972, 6.073], [6.189, 3.563, 10.82], [0.91, 6.389, 7.889], [9.134, 6.079, 12.183], [6.636, 9.522, 11.304], [0.956, 6.766, 6.29], [1.513, 7.048, 11.922], [6.154, 0.969, 8.155], [7.594, 1.298, 5.986], [10.492, 2.656, 8.699], [0.578, 3.699, 7.603], [7.537, 8.628, 10.311], [4.904, 2.604, 11.273], [1.473, 7.229, 10.306], [1.723, 10.235, 10.805], [9.18, 1.547, 6.325], [5.46, 10.091, 10.355], [6.654, 5.392, 6.58], [1.168, 3.588, 11.908], [1.432, 9.905, 12.407], [1.204, 1.643, 9.077], [10.247, 9.835, 12.517], [5.845, 6.867, 14.718], [1.739, 5.198, 16.826], [9.18, 4.438, 12.303], [7.882, 5.614, 7.585], [3.874, 9.891, 6.61], [2.011, 6.292, 9.075], [0.082, 6.649, 12.599], [6.362, 6.207, 10.245], [5.508, 2.968, 6.442], [2.52, 5.82, 12.245], [10.183, 0.298, 5.976], [0.75, 9.684, 6.539], [4.953, 0.424, 5.907], [7.676, 7.118, 9.848], [9.308, 1.839, 7.924], [2.43, 4.448, 11.375], [9.772, 0.159, 10.089], [3.752, 3.635, 11.705], [0.666, 5.363, 5.467], [6.073, 1.426, 6.589], [3.725, 6.947, 6.772], [9.153, 5.271, 6.741], [5.13, 4.514, 8.58], [2.245, 4.841, 9.799], [10.126, 3.322, 11.579], [10.303, 4.247, 6.282], [4.221, 5.457, 6.315], [9.897, 3.388, 9.996], [0.811, 0.114, 9.509], [7.728, 0.157, 11.834], [6.31, 4.678, 9.668], [3.804, 10.355, 8.174], [9.654, 1.868, 12.126], [2.442, 7.147, 5.836], [4.506, 8.368, 6.535], [0.769, 9.697, 8.172], [0.193, 8.203, 6.073], [6.889, 7.712, 13.791], [6.208, 8.611, 12.583], [7.91, 7.113, 8.236], [4.909, 0.551, 9.124], [1.918, 0.309, 13.593], [7.689, 4.542, 8.807], [4.359, 1.827, 9.954], [3.37, 6.848, 8.368], [5.408, 1.765, 12.538], [8.937, 6.466, 10.629], [9.336, 0.329, 11.628], [0.781, 6.678, 24.095], [0.773, 2.676, 22.527], [0.781, 5.201, 22.711], [4.279, 1.424, 24.107], [10.143, 6.996, 18.021], [7.807, 3.07, 16.76], [2.531, 5.528, 24.527], [0.784, 2.822, 20.479], [4.355, 1.033, 18.831], [0.978, 0.151, 18.189], [6.029, 4.088, 23.001], [6.031, 0.276, 24.534], [0.778, 1.421, 24.107], [7.777, 10.455, 22.713], [7.568, 3.42, 18.784], [9.115, 9.677, 16.988], [1.188, 3.8, 18.765], [6.001, 1.404, 20.652], [7.901, 2.319, 20.43], [2.88, 5.188, 18.735], [7.78, 6.677, 24.098], [4.276, 7.925, 22.519], [0.779, 10.456, 22.705], [7.355, 10.319, 16.012], [2.528, 2.718, 24.481], [7.774, 2.678, 22.521], [2.616, 9.269, 20.819], [9.636, 10.355, 18.866], [6.032, 7.967, 24.475], [7.778, 1.426, 24.105], [4.28, 10.452, 22.718], [2.529, 4.086, 23.005], [9.522, 2.031, 17.369], [1.91, 8.304, 16.203], [9.869, 1.404, 20.236], [1.995, 8.388, 12.636], [6.029, 9.339, 23.003], [9.528, 9.342, 22.991], [4.288, 2.53, 20.375], [4.043, 7.838, 20.448], [2.108, 6.815, 19.701], [4.28, 6.672, 24.102], [2.523, 7.97, 24.472], [9.522, 2.722, 24.483], [7.775, 7.927, 22.512], [2.671, 10.418, 19.114], [2.625, 3.994, 20.857], [9.53, 5.532, 24.525], [4.278, 5.201, 22.712], [6.566, 4.967, 17.024], [9.53, 7.973, 24.462], [0.422, 3.426, 16.932], [4.276, 2.674, 22.522], [2.528, 9.338, 22.997], [7.807, 0.496, 19.326], [6.057, 3.896, 20.869], [9.52, 3.826, 20.912], [2.418, 1.491, 20.355], [5.956, 10.304, 19.224], [9.53, 0.278, 24.523], [6.03, 5.526, 24.526], [6.511, 9.142, 17.567], [5.714, 9.046, 20.746], [6.137, 4.981, 19.15], [2.525, 0.276, 24.526], [7.345, 6.501, 19.215], [7.779, 5.205, 22.71], [0.782, 7.927, 22.509], [6.026, 2.718, 24.476], [9.527, 4.09, 23.006], [4.349, 3.726, 18.687], [9.31, 4.4, 16.215], [4.97, 5.112, 15.618], [4.139, 6.202, 17.305], [4.529, 6.018, 19.893], [9.874, 8.953, 20.248], [7.293, 2.482, 13.391], [5.449, 10.42, 15.217], [6.499, 1.41, 17.145], [4.08, 8.5, 16.488], [8.205, 1.377, 14.991], [7.945, 6.639, 13.107], [1.543, 2.284, 15.878], [0.874, 0.167, 15.717], [0.569, 6.746, 16.121], [4.07, 8.88, 18.674], [3.146, 10.49, 16.797], [6.457, 3.381, 15.079], [4.497, 1.505, 16.184], [7.894, 7.171, 17.247], [7.694, 8.64, 14.835], [10.496, 6.945, 20.232]]}, "structure_after_r2SCAN": {"cell_angstrom": [10.5, 10.5, 30.0], "elements": "O Si O O O Si Si Si Si O O Si O O Si O O Si O O O Si O O O O O Si Si Si O O O O O Si O Si O Si O O O Si Si O O O Si Si O O Si O Si O O O O O O Si O O Si O O O O O O Si Hf O O Hf O Hf O Hf O O Hf O Hf O O O O O Hf Hf Hf O O Hf O O O Hf O Hf O Hf O O O O Hf Hf Hf Hf O Hf O O O Hf O O O O O Hf O Hf O O O O Hf O O O O Hf O O O O O Hf O O Bi O O O Bi O O Bi O O O La Bi O O O Bi La O Bi", "tags": "00010110100001111010110111100011010001011100000110011110100001100101011122221121112222111111222122112222111122111222211221212211111221112122221111111111111111111111", "positions_angstrom": [[9.705, 2.914, 5.548], [5.353, 4.503, 6.959], [2.316, 9.972, 6.073], [6.159, 3.574, 10.79], [0.91, 6.389, 7.889], [9.144, 6.15, 12.174], [6.649, 9.561, 11.247], [0.956, 6.766, 6.29], [1.534, 7.102, 11.913], [6.154, 0.969, 8.155], [7.594, 1.298, 5.986], [10.492, 2.656, 8.699], [0.578, 3.699, 7.603], [7.545, 8.674, 10.244], [4.87, 2.613, 11.229], [1.494, 7.254, 10.292], [1.738, 10.226, 10.778], [9.18, 1.547, 6.325], [5.449, 10.107, 10.329], [6.654, 5.392, 6.58], [1.165, 3.623, 11.914], [1.46, 9.957, 12.394], [1.204, 1.643, 9.077], [10.267, 9.886, 12.519], [5.739, 6.979, 14.551], [1.454, 5.585, 16.564], [9.203, 4.512, 12.281], [7.882, 5.614, 7.585], [3.874, 9.891, 6.61], [2.011, 6.292, 9.075], [0.095, 6.722, 12.578], [6.377, 6.224, 10.241], [5.508, 2.968, 6.442], [2.53, 5.86, 12.233], [10.183, 0.298, 5.976], [0.75, 9.684, 6.539], [4.953, 0.424, 5.907], [7.682, 7.15, 9.842], [9.308, 1.839, 7.924], [2.424, 4.478, 11.381], [9.778, 0.186, 10.09], [3.745, 3.665, 11.683], [0.666, 5.363, 5.467], [6.073, 1.426, 6.589], [3.725, 6.947, 6.772], [9.153, 5.271, 6.741], [5.13, 4.514, 8.58], [2.231, 4.848, 9.797], [10.125, 3.366, 11.577], [10.303, 4.247, 6.282], [4.221, 5.457, 6.315], [9.908, 3.413, 9.984], [0.81, 0.116, 9.51], [7.735, 0.174, 11.797], [6.31, 4.698, 9.664], [3.804, 10.355, 8.174], [9.646, 1.914, 12.115], [2.442, 7.147, 5.836], [4.506, 8.368, 6.535], [0.769, 9.697, 8.172], [0.193, 8.203, 6.073], [6.826, 7.794, 13.689], [6.146, 8.624, 12.454], [7.91, 7.113, 8.236], [4.909, 0.551, 9.124], [1.934, 0.436, 13.513], [7.689, 4.542, 8.807], [4.331, 1.843, 9.905], [3.37, 6.848, 8.368], [5.389, 1.766, 12.469], [8.952, 6.515, 10.612], [9.339, 0.371, 11.632], [0.541, 7.022, 23.817], [0.532, 3.02, 22.249], [0.541, 5.545, 22.434], [4.039, 1.768, 23.83], [9.907, 7.349, 17.828], [7.596, 3.374, 16.599], [2.29, 5.872, 24.25], [0.544, 3.15, 20.203], [4.132, 1.376, 18.54], [0.72, 0.48, 17.96], [5.788, 4.432, 22.723], [5.791, 0.62, 24.256], [0.537, 1.765, 23.829], [7.537, 10.799, 22.435], [7.317, 3.715, 18.572], [8.908, 9.969, 16.799], [0.967, 4.104, 18.476], [5.76, 1.731, 20.38], [7.686, 2.611, 20.198], [2.613, 5.517, 18.502], [7.539, 7.021, 23.82], [4.035, 8.269, 22.242], [0.539, 10.8, 22.428], [7.145, 10.537, 15.813], [2.288, 3.062, 24.204], [7.534, 3.022, 22.244], [2.377, 9.614, 20.527], [9.406, 10.63, 18.688], [5.791, 8.311, 24.197], [7.538, 1.77, 23.828], [4.04, 10.796, 22.441], [2.289, 4.43, 22.728], [9.327, 2.396, 17.12], [1.625, 8.679, 16.06], [9.642, 1.716, 20.001], [2.023, 8.437, 12.634], [5.788, 9.683, 22.725], [9.288, 9.686, 22.714], [4.048, 2.859, 20.104], [3.804, 8.189, 20.181], [1.848, 7.137, 19.475], [4.039, 7.016, 23.825], [2.282, 8.314, 24.195], [9.281, 3.066, 24.206], [7.534, 8.271, 22.235], [2.442, 10.764, 18.832], [2.382, 4.345, 20.567], [9.29, 5.876, 24.248], [4.038, 5.545, 22.434], [6.301, 5.249, 16.834], [9.289, 8.317, 24.185], [0.182, 3.829, 16.64], [4.035, 3.018, 22.244], [2.287, 9.682, 22.72], [7.587, 0.807, 19.088], [5.78, 4.221, 20.622], [9.291, 4.159, 20.622], [2.188, 1.831, 20.073], [5.729, 10.648, 18.952], [9.29, 0.622, 24.245], [5.789, 5.87, 24.248], [6.299, 9.399, 17.35], [5.467, 9.393, 20.466], [5.885, 5.295, 18.94], [2.284, 0.62, 24.248], [7.13, 6.773, 19.039], [7.538, 5.549, 22.432], [0.541, 8.271, 22.231], [5.786, 3.062, 24.199], [9.287, 4.434, 22.729], [4.097, 4.07, 18.411], [9.018, 4.775, 16.001], [4.714, 5.345, 15.453], [3.854, 6.546, 17.01], [4.279, 6.376, 19.588], [9.598, 9.28, 20.114], [7.209, 2.676, 13.268], [5.251, 10.637, 14.997], [6.304, 1.661, 16.91], [3.789, 8.806, 16.22], [8.109, 1.513, 14.77], [7.949, 6.738, 13.069], [1.243, 2.674, 15.538], [0.571, 0.543, 15.526], [0.279, 7.149, 15.91], [3.826, 9.205, 18.383], [2.893, 10.832, 16.551], [6.298, 3.588, 14.885], [4.304, 1.766, 15.892], [7.66, 7.424, 17.065], [7.56, 8.799, 14.704], [10.257, 7.268, 20.055]]}, "run_times": ["melt and quench of 2 cells with the learned potential PET-MAD, 64 runs (164 atoms): 2,636 to 8,797 s each on 4 vCPUs (AMD EPYC, Intel Xeon).", "r²SCAN relaxation, 127 runs (164 atoms): 116 to 1,249 s each on 16 vCPUs (AMD EPYC, Intel Xeon).", "HSE06 single point, 4 runs (164 atoms): 659 to 1,110 s each on 16 vCPUs (Intel Xeon)."]}